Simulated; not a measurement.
{"formula": "Mg2Ag3", "space_group": "I4/mmm", "property": "optical response and colour of a metal", "method": {"name": "r²SCAN", "program": "dft", "known_error": "In our tests on 21 metals, its reflectance near 633 nm missed the measured one by 4 percentage points in the median, but by 19 to 28 in copper, TiN and AuAl₂, and in an earlier test by 38 in VN."}, "notes": ["The spectrum is that of independent particles, without local fields or spin–orbit coupling. The free electrons' damping isn't calculated, but taken as 0.1 eV. The transitions between bands are smeared by 0.1 eV, and their lifetimes, which would smooth peaks and dips, are left out.", "A reflectance is a flat surface's at normal incidence, and the colour is that of its mirror reflection in daylight. They and ε are means over polarisations. The film is free-standing and has that mean ε, and the sunlight is AM1.5G. The sphere is far smaller than the wavelength, and a value for a range is a mean over photon energy. The dip is the lowest clear local minimum from 390 to 750 nm, and its place is only rough.", "r²SCAN puts the filled d bands of Ag too high, so any transitions from them begin too low, in a true metal by some tenths of an eV.", "The lowest plasmon is taken as the first energy at which ε₁ rises through zero with an ε₂ under 2, or under 5 if that zero is sharp. The strongest peak of energy loss can lie far higher."], "structure": {"cell": {"a": 3.367, "c": 15.712}, "sites": [["Mg", "4e", 0, 0, 0.3972], ["Ag", "2a", 0, 0, 0], ["Ag", "4e", 0, 0, 0.1999]], "relaxed_in": "r²SCAN", "starting_structure": "a calculated one from the Alexandria database"}, "values": {"unscreened_plasma_energy_of_free_electrons_eV": 8.02, "least_unscreened_plasma_energy_over_polarisations_eV": 7.71, "polarisation_of_plasmon_and_onset": "none, as they are those of the mean ε", "lowest_plasmon_eV": 7.7, "interband_onset_eV": null, "reflectance_percent": {"450 nm": 68, "550 nm": 73, "633 nm": 82, "650 nm": 84}, "permittivity_at_633_nm": {"ε1": -14, "ε2": 7.2}, "dip_in_reflectance": {"wavelength_nm": 450, "reflectance_percent": 68}, "interband_ε2": {"0.5 eV": 71, "0.75 eV": 32, "1 eV": 13, "1.25 eV": 7.2, "1.5 eV": 5.3, "2 eV": 6.7, "3 eV": 6.0, "5 eV": 2.8}, "plasmonic_quality_−ε1/ε2_at_633_nm": 2.0, "colour_CIELAB": {"L*": 89, "a*": 3, "b*": 4, "C*": 5}, "sunlight_absorbed_by_an_opaque_piece_percent": 16, "daylight_through_a_10_nm_film_percent": 37, "width_of_hyperbolic_range_eV": 0.0, "absorption_of_a_small_sphere_in_water_um2_per_um3": {"400 to 700 nm": 20, "700 to 1350 nm": 1.3}, "mean_interband_ε2_from_800_to_2500_nm": 22}, "ground_state": {"method": "r²SCAN", "program": "dft", "energy_above_hull_meV_per_atom": 11, "magnetic_order": "none"}, "notes_on_the_results": {"notes": ["The free electrons' plasma energy is 8.02 eV (8.2 across c and 7.7 along c). With the transitions between bands, the lowest plasmon lies at 7.70 eV, where the mean ε₁ rises through zero and ε₂, with the free electrons' part, is 1.3. By axis, the lowest plasmons are: 7.63 eV across c and 7.78 eV along c.", "Up to 8 eV, the mean ε₂ of the transitions between bands has a local peak of 8.0 at 2.2 eV. It is already over 1 at 0.3 eV, the lowest energy that is looked at, so no onset is given. A clear window, in which it stays under 1 just above the plasmon, is looked for only where the plasmon lies under 5 eV.", "At 633 nm, by axis, ε is −15 + 9.3i across c and −12 + 2.9i along c. Depending on the polarisation, it reflects 78% across c and 89% along c, a contrast of 11 points.", "The absorption of a small sphere of it in water has no strong, clear peak between 0.5 and 5 eV, but rises to 141 μm² per μm³ by 5 eV. The sphere's plasmon needs ε₁ near −3.5 and a small ε₂.", "From 7.64 eV to 7.78 eV, ε₁ is negative for one polarisation and positive for another. But to count as hyperbolic it has to be larger in size than ε₂ in both, and no such range is 0.05 eV wide. Within that stretch it comes nearest at 7.73 eV, where ε is 0.06 + 1.4i across c and −0.06 + 1.2i along c."]}, "run_times": {"this_property": ["r²SCAN single point with independent-particle optics (5 atoms, 675 k-points, 27 empty bands): 4.3 min on 4 vCPUs (AMD EPYC)."]}}